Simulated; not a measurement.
{"material": "amorphous SiO₂/largely crystalline HfO₂ with an oxide layer of Ge", "family": "dipole layers between amorphous silica and largely crystalline hafnia", "design": {"dopant": "Ge", "codopant": null, "share": 50}, "added_cations_1e14_per_cm2": {"Ge": 7.26}, "method": "Learned potentials made this structure. NEP89 quenched the two films, and PET-MAD relaxed them, and then, with every mass set to 25 u, melted the middle of the stack at 5000 K, held it at 3200 K for 4.5 ps, cooled it to 1400 K in 9 ps and then to 100 K, and relaxed it. r²SCAN at 500 eV (PAW, Γ point, dipole correction) then relaxed it for up to 12 steps, towards 0.12 eV/Å. Atoms tagged 0 stayed where the potentials put them, and those tagged 2 moved as one body. The undoped stacks' and crystalline oxides' values were calculated beforehand in the DFT code, with the same PAW files. A threshold shift is the vacuum step of a blank, which is the same stack with a layer of HfO₂, less this stack's.", "check_against_measurements": "This method missed its check: for six elements, differences between mean shifts were 0.32 V off, where 0.25 was allowed and predicting no change gives 0.44. That supports a large change's direction, and not its size. The other quantities are unchecked. No measured shift was compared for Ge.", "limits": "There is no silicon channel, gate metal or fixed charge, and the layer was put at the interface by hand. The potentials have no explicit long-range electrostatics. PET-MAD's energies favour large dipoles more than r²SCAN's do, so it probably exaggerates differences between layers. The slab's free faces can set its gap. The melt's height is fixed by an assumed volume for each oxide, which the added thickness mostly repeats.", "note": "This is one small glass. Its step scatters from glass to glass by 0.6 to 1.2 V, depending on the layer, so only the mean of many is a prediction. A state's shares are as the DFT code divides it among the atoms, and another division would give other shares.", "zero_of_the_shifts": "The blank only adds HfO₂ to HfO₂, which should shift nothing, yet its vacuum step lies 0.26 ± 0.05 V from that of the stack with no layer, for an unknown cause. So the zero of these shifts is unsure by about that much, and those from the blank were mostly more negative than the measured ones.", "threshold_shift_of_all_cells_V": {"mean": 0.011, "standard_error": 0.078, "cells": 122, "mean_from_the_stack_with_no_layer": 0.277}, "r2SCAN": {"vacuum_step_hafnia_less_silica_eV": -1.848, "slab_gap_eV": 3.751, "highest_filled_state_shares": {"O": 0.95, "Si": 0.0, "Hf": 0.05, "Ge": 0.0}, "lowest_empty_state_shares": {"O": 0.58, "Si": 0.01, "Hf": 0.17, "Ge": 0.24}, "threshold_shift_V": 0.85, "largest_force_left_eV_per_angstrom": 0.114, "dopants": {"Ge": {"effective_coordination_number": 4.25, "oxygen_bond_angstrom": 1.777, "share_of_its_oxygens_on_Si": 0.28, "share_of_its_oxygens_on_Hf": 0.62}}, "Si_O_Si_bridges": 42, "oxygens_on_one_Si": 12, "O_O_bonds": 0}, "structure_from_the_learned_potentials": {"cell_angstrom": [10.5, 10.5, 29.0], "elements": "O O Si Si Si Si O Si O O O Si O O O O O O O O Si Si Si Si O O O O O O O Si O O O O O O Si O Si O O O Si Si Si Si O O Si Si Si O O O Si O O O O O O Si Si Si O O O O O O Hf O O O Hf O Hf O O Hf Hf O Hf O O O O Hf O Hf Hf O O O O O O O O O O O O O O O O Hf O O Hf Hf O Hf O O O O Hf Hf Hf O Hf Hf Hf Hf O O O O O O Hf O O O O Hf Hf O O Hf O Ge Ge Ge O O O Ge O Ge Ge O O O O O O Ge Ge O O O O O", "tags": "010000111110011101010010010000100010011011011011111011111011000100110000112111222221222122211122112221212111111212222112121212211211222112112121111111111111111111111111", "positions_angstrom": [[1.488, 1.186, 6.878], [3.619, 1.538, 9.695], [5.208, 3.607, 6.223], [2.001, 6.512, 8.444], [0.108, 1.765, 7.573], [2.524, 10.424, 6.653], [9.262, 2.83, 10.981], [8.81, 8.718, 12.501], [1.059, 5.718, 14.637], [2.952, 1.158, 12.184], [8.994, 8.885, 10.86], [10.142, 4.735, 7.873], [2.964, 9.984, 8.171], [6.583, 8.159, 10.224], [4.529, 9.62, 10.153], [8.156, 10.125, 13.053], [0.076, 7.246, 5.079], [8.51, 5.216, 13.872], [6.92, 10.474, 6.091], [9.776, 4.3, 16.077], [5.449, 0.636, 6.425], [6.545, 5.991, 6.364], [4.692, 4.86, 11.744], [3.738, 6.014, 6.088], [5.057, 3.62, 7.839], [6.796, 3.798, 9.799], [7.717, 6.801, 5.608], [5.443, 2.107, 5.746], [2.614, 6.814, 5.255], [1.752, 9.341, 5.721], [2.122, 7.124, 9.906], [5.653, 4.68, 8.902], [9.348, 0.839, 7.064], [1.266, 7.563, 7.447], [7.166, 0.244, 10.504], [9.539, 5.99, 7.052], [3.376, 6.123, 7.672], [7.82, 7.432, 12.685], [8.326, 4.022, 10.308], [9.103, 8.836, 6.194], [1.732, 0.104, 12.298], [0.174, 1.599, 9.168], [10.342, 3.314, 7.093], [0.376, 0.85, 11.743], [5.387, 1.508, 14.486], [9.23, 7.217, 6.008], [3.134, 2.294, 11.046], [5.273, 8.58, 11.096], [4.763, 5.308, 10.127], [9.097, 4.45, 8.999], [0.211, 2.102, 10.706], [4.172, 0.146, 9.05], [2.493, 7.802, 11.315], [4.736, 2.926, 14.857], [8.405, 5.281, 11.304], [2.046, 9.355, 11.313], [7.653, 5.824, 12.614], [7.96, 9.428, 8.288], [1.624, 2.951, 10.846], [10.041, 8.599, 13.521], [6.523, 4.466, 5.797], [3.907, 4.44, 5.66], [3.986, 0.092, 5.905], [7.728, 9.305, 9.889], [1.427, 7.761, 5.831], [8.323, 10.082, 6.862], [4.295, 3.291, 11.539], [3.52, 5.301, 12.768], [5.176, 6.732, 5.897], [1.083, 5.178, 8.484], [6.45, 5.825, 8.015], [5.37, 0.556, 8.044], [7.52, 1.212, 19.813], [5.656, 0.175, 20.214], [7.416, 4.085, 22.099], [5.651, 9.369, 12.451], [5.534, 9.349, 18.48], [9.017, 2.684, 20.383], [7.416, 7.866, 23.478], [0.421, 6.619, 21.896], [3.916, 4.091, 22.108], [5.666, 5.202, 22.382], [3.914, 7.869, 23.483], [9.185, 0.213, 20.314], [5.666, 10.458, 22.39], [0.416, 4.09, 22.108], [9.166, 1.32, 23.87], [1.969, 9.507, 16.305], [2.165, 1.325, 23.878], [3.916, 2.621, 23.502], [5.666, 1.322, 23.868], [0.418, 6.67, 19.719], [7.517, 6.859, 19.686], [2.224, 5.592, 20.255], [2.166, 9.017, 23.914], [2.166, 3.77, 23.921], [8.091, 2.359, 18.057], [1.767, 7.177, 12.599], [9.162, 3.765, 23.92], [0.419, 9.344, 22.098], [3.908, 1.372, 21.915], [5.757, 7.967, 19.976], [2.164, 6.575, 23.861], [6.619, 1.216, 15.496], [7.414, 1.367, 21.913], [2.162, 0.198, 20.286], [4.389, 3.013, 18.107], [5.283, 5.388, 20.054], [4.052, 7.651, 18.05], [4.877, 7.022, 16.23], [6.618, 7.116, 15.266], [3.904, 6.62, 21.897], [8.184, 0.91, 16.565], [0.418, 7.867, 23.483], [5.668, 9.013, 23.91], [2.166, 10.463, 22.396], [7.416, 9.34, 22.092], [2.216, 2.637, 19.83], [10.466, 3.42, 18.523], [3.914, 9.344, 22.098], [0.114, 9.713, 15.096], [0.416, 2.62, 23.502], [3.918, 1.683, 19.78], [9.167, 6.57, 23.85], [2.035, 9.756, 18.469], [9.166, 5.201, 22.382], [2.166, 5.207, 22.387], [3.756, 6.824, 19.857], [4.946, 9.148, 16.355], [5.669, 3.767, 23.92], [0.747, 5.925, 17.906], [4.158, 0.443, 14.575], [5.664, 6.573, 23.848], [0.418, 1.372, 21.915], [7.416, 2.618, 23.498], [9.239, 5.333, 20.171], [6.957, 7.678, 17.764], [9.165, 9.01, 23.908], [3.859, 0.139, 18.346], [0.444, 1.676, 19.846], [9.167, 10.457, 22.391], [1.917, 8.065, 19.548], [7.414, 6.614, 21.894], [3.877, 3.866, 16.302], [9.874, 0.945, 15.479], [7.89, 7.81, 16.223], [0.641, 4.35, 17.176], [5.667, 4.147, 18.804], [6.037, 1.588, 12.982], [5.176, 5.19, 17.295], [3.575, 5.643, 15.371], [2.604, 6.313, 13.898], [7.395, 4.871, 18.646], [3.498, 9.538, 15.32], [9.827, 5.63, 14.929], [6.108, 5.287, 12.49], [5.935, 2.746, 19.917], [1.644, 10.188, 13.859], [8.599, 9.402, 16.067], [9.207, 7.767, 19.495], [7.17, 10.465, 18.126], [6.753, 0.221, 12.224], [8.805, 3.826, 19.094], [1.988, 3.492, 16.572], [9.449, 7.049, 15.916], [4.115, 7.545, 11.486], [3.541, 7.874, 14.655], [0.516, 0.448, 18.255]]}, "structure_after_r2SCAN": {"cell_angstrom": [10.5, 10.5, 29.0], "elements": "O O Si Si Si Si O Si O O O Si O O O O O O O O Si Si Si Si O O O O O O O Si O O O O O O Si O Si O O O Si Si Si Si O O Si Si Si O O O Si O O O O O O Si Si Si O O O O O O Hf O O O Hf O Hf O O Hf Hf O Hf O O O O Hf O Hf Hf O O O O O O O O O O O O O O O O Hf O O Hf Hf O Hf O O O O Hf Hf Hf O Hf Hf Hf Hf O O O O O O Hf O O O O Hf Hf O O Hf O Ge Ge Ge O O O Ge O Ge Ge O O O O O O Ge Ge O O O O O", "tags": "010000111110011101010010010000100010011011011011111011111011000100110000112111222221222122211122112221212111111212222112121212211211222112112121111111111111111111111111", "positions_angstrom": [[1.488, 1.186, 6.878], [3.531, 1.51, 9.66], [5.208, 3.607, 6.223], [2.001, 6.512, 8.444], [0.108, 1.765, 7.573], [2.524, 10.424, 6.653], [9.239, 2.873, 10.988], [8.758, 8.505, 12.542], [0.958, 5.314, 14.479], [2.85, 1.097, 12.185], [8.9, 8.665, 10.892], [10.142, 4.735, 7.873], [2.964, 9.984, 8.171], [6.488, 8.1, 10.121], [4.516, 9.693, 10.234], [8.181, 9.958, 13.084], [0.076, 7.246, 5.079], [8.448, 4.886, 13.726], [6.92, 10.474, 6.091], [9.692, 3.596, 15.726], [5.449, 0.636, 6.425], [6.545, 5.991, 6.364], [4.665, 4.708, 11.688], [3.738, 6.014, 6.088], [5.057, 3.62, 7.839], [6.78, 3.779, 9.779], [7.717, 6.801, 5.608], [5.443, 2.107, 5.746], [2.614, 6.814, 5.255], [1.752, 9.341, 5.721], [2.072, 7.118, 9.909], [5.653, 4.68, 8.902], [9.348, 0.839, 7.064], [1.266, 7.563, 7.447], [7.216, 0.142, 10.53], [9.539, 5.99, 7.052], [3.376, 6.123, 7.672], [7.722, 7.272, 12.821], [8.304, 4.035, 10.279], [9.103, 8.836, 6.194], [1.59, 0.081, 12.29], [0.15, 1.625, 9.162], [10.342, 3.314, 7.093], [0.278, 0.823, 11.661], [5.181, 1.077, 14.391], [9.23, 7.217, 6.008], [3.076, 2.22, 11.035], [5.217, 8.519, 11.054], [4.721, 5.251, 10.114], [9.083, 4.448, 8.98], [0.167, 2.121, 10.693], [4.172, 0.146, 9.05], [2.422, 7.729, 11.353], [4.524, 2.458, 14.864], [8.321, 5.336, 11.22], [1.944, 9.27, 11.409], [7.575, 5.677, 12.6], [7.96, 9.428, 8.288], [1.591, 2.939, 10.874], [10.002, 8.301, 13.533], [6.523, 4.466, 5.797], [3.907, 4.44, 5.66], [3.986, 0.092, 5.905], [7.706, 9.197, 9.874], [1.427, 7.761, 5.831], [8.323, 10.082, 6.862], [4.316, 3.14, 11.48], [3.447, 5.105, 12.659], [5.176, 6.732, 5.897], [1.083, 5.178, 8.484], [6.45, 5.825, 8.015], [5.37, 0.556, 8.044], [7.379, 0.357, 19.685], [5.531, -0.716, 20.108], [7.271, 3.156, 21.932], [5.72, 9.164, 12.442], [5.408, 8.57, 18.439], [8.9, 1.788, 20.213], [7.272, 6.937, 23.31], [0.276, 5.69, 21.729], [3.771, 3.162, 21.941], [5.522, 4.272, 22.215], [3.769, 6.94, 23.316], [9.041, -0.683, 20.132], [5.522, 9.528, 22.223], [0.271, 3.161, 21.941], [9.021, 0.391, 23.703], [1.995, 8.956, 16.13], [2.02, 0.396, 23.71], [3.771, 1.692, 23.334], [5.521, 0.393, 23.701], [0.291, 5.773, 19.573], [7.354, 5.969, 19.546], [2.114, 4.683, 20.082], [2.021, 8.088, 23.747], [2.021, 2.84, 23.754], [7.806, 1.565, 17.957], [1.722, 7.014, 12.607], [9.018, 2.836, 23.752], [0.274, 8.415, 21.931], [3.764, 0.443, 21.748], [5.55, 7.034, 19.819], [2.02, 5.646, 23.694], [6.361, 0.664, 15.397], [7.27, 0.438, 21.746], [2.038, -0.708, 20.119], [4.278, 2.293, 17.953], [5.243, 4.488, 20.072], [3.758, 7.199, 17.942], [4.733, 6.412, 16.189], [6.461, 6.349, 15.22], [3.759, 5.691, 21.73], [7.893, 0.172, 16.427], [0.273, 6.938, 23.315], [5.523, 8.084, 23.742], [2.021, 9.534, 22.228], [7.271, 8.411, 21.924], [2.017, 1.741, 19.613], [10.226, 2.461, 18.227], [3.769, 8.415, 21.931], [0.108, 9.411, 15.085], [0.271, 1.691, 23.335], [3.742, 0.86, 19.653], [9.022, 5.641, 23.683], [2.027, 8.824, 18.331], [9.021, 4.272, 22.215], [2.021, 4.278, 22.219], [3.671, 5.87, 19.582], [4.997, 8.534, 16.262], [5.524, 2.838, 23.753], [0.612, 4.994, 17.766], [4.011, -0.075, 14.437], [5.519, 5.644, 23.681], [0.273, 0.443, 21.748], [7.271, 1.689, 23.331], [9.067, 4.408, 19.977], [6.802, 6.935, 17.664], [9.02, 8.081, 23.74], [3.765, -0.591, 18.216], [0.274, 0.693, 19.64], [9.023, 9.528, 22.224], [1.751, 7.143, 19.413], [7.269, 5.684, 21.727], [3.606, 3.336, 16.292], [9.654, 0.488, 15.616], [7.746, 7.137, 16.118], [0.411, 3.468, 16.959], [5.517, 3.296, 18.778], [5.894, 1.336, 12.943], [4.602, 4.748, 17.624], [3.406, 5.114, 15.332], [2.491, 5.977, 13.822], [7.182, 4.012, 18.444], [3.58, 9.009, 15.298], [9.758, 5.111, 14.832], [6.05, 5.114, 12.464], [5.739, 1.856, 19.84], [1.331, 10.245, 13.838], [8.386, 8.743, 15.869], [9.051, 6.852, 19.408], [7.029, 9.664, 18.017], [6.785, 0.047, 12.231], [8.631, 2.94, 18.924], [1.811, 2.676, 16.366], [9.297, 6.334, 16.014], [4.047, 7.509, 11.462], [3.542, 7.359, 14.6], [0.426, -0.563, 18.068]]}, "run_times": ["melt and quench of 2 cells with the learned potential PET-MAD, 64 runs (168 atoms): 2,081 to 5,471 s each on 4 vCPUs (AMD EPYC, Intel Xeon).", "r²SCAN relaxation, 127 runs (168 atoms): 105 to 749 s each on 16 vCPUs (AMD EPYC, Intel Xeon).", "HSE06 single point, 4 runs (168 atoms): 431 to 1,491 s each on 16 vCPUs (AMD EPYC, Intel Xeon)."]}